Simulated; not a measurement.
{"formula": "Ce4SiBr6", "space_group": "Pbam", "property": "Bader charges", "method": {"name": "r²SCAN+U (U = 1 eV on Ce), with Bader's analysis of the density", "program": "our DFT code", "known_error": "In our tests on over 100 crystals, our DFT code's and VASP's mean charges of an element differed by 0.01 e in the median, and by about 0.3 e at most, in perchlorates, where our DFT code's match a calculation with all the electrons."}, "notes": ["Sites are numbered by element in the order of the structure's list, and are given only where an element's atoms differ by 0.05 e or more.", "A Bader charge is not an oxidation state: in a salt it's usually smaller, and in an alloy it also counts how the atoms share the space.", "Our own script averages the atoms' charges, and gives any maximum of the density on a bond between two like atoms of a non-metal or metalloid to those atoms.", "Electrons between the atoms, as in an electride, count as an atom's unless the density has a maximum there.", "The remaining notes are on the crystal's structure and ground state.", "r²SCAN+U can choose the wrong magnetic order, or give one to a crystal that really has none."], "caution": "The crystal's structure or ground state is in some doubt; see the notes after the results.", "values": {"mean_charges_e": {"Ce": 1.63, "Si": -2.06, "Br": -0.74}, "charges_of_unlike_sites_e": {"Ce1": 1.67, "Ce2": 1.59}, "mean_basin_volumes_Å3": {"Ce": 23.3, "Si": 34.6, "Br": 40.6}}, "structure": {"cell": {"a": 13.811, "b": 14.631, "c": 4.298}, "sites": [["Ce", "4g", 0.1195, 0.1614, 0], ["Ce", "4h", 0.1198, 0.9207, 0.5], ["Si", "2a", 0, 0, 0], ["Br", "4g", 0.2457, 0.3359, 0], ["Br", "4h", -0.0014, 0.7449, 0.5], ["Br", "4h", 0.2468, 0.5889, 0.5]], "relaxed_in": "r²SCAN+U (U = 1 eV on Ce)", "starting_structure": "a guess, made by putting other elements into another crystal's structure, and relaxing or resizing it with learned potentials"}, "ground_state": {"method": "r²SCAN+U", "program": "our DFT code", "energy_above_hull_meV_per_atom": 0, "magnetic_order": "antiferromagnetic"}, "notes_on_the_results": {"notes": ["The basins leave out 15% of the cell, where the density is under 0.001 electrons per bohr³.", "The remaining notes are on the crystal's structure and ground state.", "In its magnetic order, a distortion shifts atoms by up to 0.02 Å, which is averaged out in the structure that is given.", "The crystal comes out as a metal with its U, which suits insulators: a U favours moments, and an order of charges or orbitals that would open a gap can be missed."]}, "run_times": {"this_property": ["Our DFT code, r²SCAN+U single point with Bader charges (44 atoms, 54 k-points, spin-polarised): 64 min on 32 vCPUs (Intel Xeon)."]}}